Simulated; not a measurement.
{"material": "amorphous SiO₂/largely crystalline HfO₂ with an oxide layer of 75% Lu and 25% La", "family": "dipole layers between amorphous silica and largely crystalline hafnia", "design": {"dopant": "La", "codopant": "Lu", "share": 75}, "added_cations_1e14_per_cm2": {"La": 1.81, "Lu": 5.44}, "method": "Learned potentials made this structure. NEP89 quenched the two films, and PET-MAD relaxed them, and then, with every mass set to 25 u, melted the middle of the stack at 5000 K, held it at 3200 K for 4.5 ps, cooled it to 1400 K in 9 ps and then to 100 K, and relaxed it. r²SCAN at 500 eV (PAW, Γ point, dipole correction) then relaxed it for up to 12 steps, towards 0.12 eV/Å. Atoms tagged 0 stayed where the potentials put them, and those tagged 2 moved as one body. The undoped stacks' and crystalline oxides' values were calculated beforehand in the DFT code, with the same PAW files. A threshold shift is the vacuum step of a blank, which is the same stack with a layer of HfO₂, less this stack's.", "check_against_measurements": "This method missed its check: for six elements, differences between mean shifts were 0.32 V off, where 0.25 was allowed and predicting no change gives 0.44. That supports a large change's direction, and not its size. The other quantities are unchecked. No measured shift was compared for Lu.", "limits": "There is no silicon channel, gate metal or fixed charge, and the layer was put at the interface by hand. The potentials have no explicit long-range electrostatics. PET-MAD's energies favour large dipoles more than r²SCAN's do, so it probably exaggerates differences between layers. The slab's free faces can set its gap. The melt's height is fixed by an assumed volume for each oxide, which the added thickness mostly repeats.", "note": "This is one small glass. Its step scatters from glass to glass by 0.6 to 1.2 V, depending on the layer, so only the mean of many is a prediction. A state's shares are as the DFT code divides it among the atoms, and another division would give other shares.", "zero_of_the_shifts": "The blank only adds HfO₂ to HfO₂, which should shift nothing, yet its vacuum step lies 0.26 ± 0.05 V from that of the stack with no layer, for an unknown cause. So the zero of these shifts is unsure by about that much, and those from the blank were mostly more negative than the measured ones.", "threshold_shift_of_all_cells_V": {"mean": -0.294, "standard_error": 0.073, "cells": 128, "mean_from_the_stack_with_no_layer": -0.029}, "r2SCAN": {"vacuum_step_hafnia_less_silica_eV": -1.336, "slab_gap_eV": 4.424, "highest_filled_state_shares": {"O": 0.95, "Si": 0.0, "Hf": 0.04, "Lu": 0.0, "La": 0.0}, "lowest_empty_state_shares": {"O": 0.25, "Si": 0.02, "Hf": 0.08, "Lu": 0.05, "La": 0.6}, "threshold_shift_V": -0.366, "largest_force_left_eV_per_angstrom": 0.096, "dopants": {"La": {"effective_coordination_number": 6.1, "oxygen_bond_angstrom": 2.507, "share_of_its_oxygens_on_Si": 0.25, "share_of_its_oxygens_on_Hf": 0.67}, "Lu": {"effective_coordination_number": 5.31, "oxygen_bond_angstrom": 2.216, "share_of_its_oxygens_on_Si": 0.57, "share_of_its_oxygens_on_Hf": 0.61}}, "Si_O_Si_bridges": 41, "oxygens_on_one_Si": 15, "O_O_bonds": 0}, "structure_from_the_learned_potentials": {"cell_angstrom": [10.5, 10.5, 29.0], "elements": "O O O O O Si Si Si Si O Si Si O O O O O O O O Si Si O O Si Si O O O O Si O O Si Si O O Si O O Si Si Si Si O Si O O O O O O Si Si O O O Si O O O O O Si O O O O O Si O O Hf O Hf Hf Hf Hf O O O O O O O O O O O Hf O O O O O O O O O O O O O O Hf Hf Hf O O O O O Hf Hf Hf O O O O O Hf Hf Hf Hf Hf Hf O Hf O Hf Hf O O O O O Hf Hf O O Hf O O O O O Lu O O La O Lu Lu La Lu O Lu O Lu O O O O O", "tags": "01101001111001001110010101100011110000111111101110000111000000000011100122111121112121122122212112121221121221212121121212212222112211112122211211111111111111111111", "positions_angstrom": [[1.5, 6.109, 8.518], [7.873, 2.649, 12.196], [8.151, 0.246, 12.069], [9.453, 1.032, 5.191], [8.42, 9.426, 14.318], [4.208, 8.184, 6.196], [9.647, 2.476, 5.986], [8.258, 9.19, 12.677], [0.42, 8.672, 11.135], [3.616, 6.282, 12.654], [8.26, 4.352, 9.337], [3.072, 6.487, 8.384], [7.533, 4.379, 7.887], [7.27, 5.148, 13.242], [8.498, 3.562, 5.572], [2.8, 2.696, 7.51], [2.273, 1.535, 9.821], [9.612, 4.666, 12.092], [4.315, 2.333, 14.486], [9.347, 2.106, 7.549], [7.524, 4.675, 6.301], [8.003, 4.344, 12.065], [7.769, 8.031, 7.629], [0.508, 2.611, 11.302], [6.704, 9.218, 7.659], [0.003, 6.591, 8.794], [7.412, 4.919, 10.634], [3.265, 4.152, 5.426], [8.193, 6.123, 5.916], [9.105, 8.671, 5.389], [1.44, 1.246, 11.17], [4.711, 10.333, 16.341], [9.026, 0.525, 9.726], [5.201, 9.606, 14.959], [9.963, 10.041, 5.702], [0.976, 9.902, 5.183], [5.645, 8.907, 6.474], [2.952, 1.328, 8.374], [4.504, 10.302, 11.1], [0.828, 10.236, 10.984], [5.294, 3.503, 15.11], [2.63, 6.526, 11.386], [8.048, 1.486, 10.739], [0.619, 4.145, 11.89], [7.082, 8.151, 12.408], [2.338, 2.895, 5.953], [6.504, 1.226, 10.27], [3.452, 6.682, 9.983], [1.549, 5.284, 11.19], [3.351, 7.867, 7.549], [0.69, 3.065, 5.821], [9.98, 10.101, 7.324], [4.397, 5.188, 6.064], [5.381, 0.118, 9.814], [5.976, 9.261, 9.119], [4.148, 3.519, 19.676], [5.934, 4.643, 5.861], [2.359, 10.478, 5.798], [3.961, 5.355, 7.632], [3.424, 9.337, 5.376], [2.252, 0.192, 7.43], [2.692, 1.472, 5.203], [4.458, 0.77, 8.638], [8.807, 7.499, 6.522], [10.143, 7.243, 7.386], [4.354, 6.725, 5.449], [10.445, 7.818, 9.865], [9.583, 5.321, 9.188], [8.542, 2.864, 9.861], [9.003, 0.622, 8.106], [7.481, 0.161, 7.676], [9.787, 8.616, 12.306], [4.011, 4.976, 23.388], [5.16, 3.224, 23.813], [5.739, 3.16, 18.485], [2.824, 8.385, 19.69], [0.37, 10.28, 18.276], [0.883, 2.22, 14.415], [10.41, 3.234, 23.817], [9.783, 1.527, 18.094], [1.592, 6.893, 15.237], [9.399, 3.328, 19.846], [2.718, 3.232, 23.764], [7.075, 4.614, 17.893], [5.481, 4.976, 21.999], [1.605, 3.102, 20.157], [1.348, 3.973, 13.344], [5.48, 8.477, 21.997], [10.407, 10.233, 23.812], [3.339, 1.77, 16.406], [7.965, 10.232, 23.763], [8.007, 8.481, 21.805], [5.482, 1.479, 21.994], [9.926, 9.128, 16.738], [2.716, 10.229, 23.76], [6.906, 10.223, 20.159], [6.042, 8.191, 15.139], [2.76, 1.484, 21.805], [9.585, 2.955, 14.987], [2.758, 8.483, 21.8], [1.965, 0.676, 15.403], [5.158, 10.228, 23.81], [5.155, 6.726, 23.812], [9.247, 6.843, 19.121], [8.331, 1.45, 19.66], [1.346, 10.234, 22.287], [2.991, 1.433, 19.737], [8.009, 4.98, 21.808], [10.406, 6.73, 23.813], [9.705, 4.592, 17.617], [7.964, 6.734, 23.763], [6.9, 3.233, 20.169], [6.599, 3.228, 22.288], [0.422, 3.22, 18.476], [1.349, 3.234, 22.289], [6.089, 0.223, 14.137], [6.852, 3.078, 15.104], [8.01, 1.483, 21.806], [2.205, 1.254, 12.612], [7.968, 3.232, 23.764], [2.94, 5.175, 19.705], [4.008, 8.477, 23.386], [9.259, 8.481, 23.391], [8.217, 5.058, 19.529], [6.595, 6.728, 22.288], [9.262, 4.98, 23.392], [2.714, 6.733, 23.756], [4.014, 1.478, 23.388], [9.375, 9.982, 19.555], [8.103, 8.398, 16.035], [6.597, 10.229, 22.287], [0.23, 8.483, 22.001], [4.373, 1.536, 18.214], [1.838, 1.509, 18.008], [3.85, 9.409, 14.033], [1.566, 6.742, 20.198], [9.262, 1.483, 23.392], [8.02, 8.354, 19.694], [0.232, 1.487, 22.001], [2.759, 4.978, 21.803], [1.344, 6.732, 22.284], [6.937, 6.672, 20.18], [1.518, 10.388, 20.099], [0.23, 4.982, 21.999], [4.86, 4.997, 14.613], [10.278, 0.645, 13.932], [5.661, 10.272, 18.333], [3.939, 6.816, 19.189], [2.065, 3.285, 15.782], [1.177, 9.239, 14.419], [4.028, 10.032, 19.681], [5.821, 6.704, 13.332], [8.169, 1.386, 14.063], [0.468, 6.691, 17.38], [4.282, 0.683, 12.91], [8.722, 6.593, 15.866], [8.345, 4.463, 15.962], [4.74, 3.44, 16.662], [2.654, 5.219, 14.555], [1.73, 7.888, 11.768], [1.787, 4.816, 18.138], [1.713, 8.707, 18.05], [7.195, 8.748, 17.827], [6.973, 1.531, 18.182]]}, "structure_after_r2SCAN": {"cell_angstrom": [10.5, 10.5, 29.0], "elements": "O O O O O Si Si Si Si O Si Si O O O O O O O O Si Si O O Si Si O O O O Si O O Si Si O O Si O O Si Si Si Si O Si O O O O O O Si Si O O O Si O O O O O Si O O O O O Si O O Hf O Hf Hf Hf Hf O O O O O O O O O O O Hf O O O O O O O O O O O O O O Hf Hf Hf O O O O O Hf Hf Hf O O O O O Hf Hf Hf Hf Hf Hf O Hf O Hf Hf O O O O O Hf Hf O O Hf O O O O O Lu O O La O Lu Lu La Lu O Lu O Lu O O O O O", "tags": "01101001111001001110010101100011110000111111101110000111000000000011100122111121112121122122212112121221121221212121121212212222112211112122211211111111111111111111", "positions_angstrom": [[1.5, 6.109, 8.518], [7.954, 2.594, 12.173], [8.224, 0.183, 12.031], [9.453, 1.032, 5.191], [8.482, 9.386, 14.253], [4.208, 8.184, 6.196], [9.647, 2.476, 5.986], [8.336, 9.13, 12.62], [0.478, 8.6, 11.118], [3.679, 6.156, 12.608], [8.262, 4.332, 9.332], [3.072, 6.487, 8.384], [7.533, 4.379, 7.887], [7.432, 5.087, 13.284], [8.498, 3.562, 5.572], [2.8, 2.696, 7.51], [2.264, 1.523, 9.807], [9.704, 4.624, 12.06], [4.427, 2.298, 14.321], [9.347, 2.106, 7.549], [7.524, 4.675, 6.301], [8.103, 4.288, 12.064], [7.769, 8.031, 7.629], [0.51, 2.519, 11.316], [6.704, 9.218, 7.659], [-0.002, 6.564, 8.781], [7.459, 4.895, 10.667], [3.265, 4.152, 5.426], [8.193, 6.123, 5.916], [9.105, 8.671, 5.389], [1.466, 1.174, 11.149], [4.844, 10.162, 16.238], [9.038, 0.511, 9.72], [5.34, 9.452, 14.852], [9.963, 10.041, 5.702], [0.976, 9.902, 5.183], [5.645, 8.907, 6.474], [2.952, 1.328, 8.374], [4.437, 10.198, 11.037], [0.883, 10.161, 10.951], [5.437, 3.409, 14.99], [2.681, 6.435, 11.362], [8.049, 1.451, 10.732], [0.695, 4.062, 11.868], [7.182, 8.076, 12.322], [2.338, 2.895, 5.953], [6.477, 1.156, 10.346], [3.493, 6.649, 9.967], [1.623, 5.182, 11.136], [3.351, 7.867, 7.549], [0.69, 3.065, 5.821], [9.98, 10.101, 7.324], [4.397, 5.188, 6.064], [5.36, 0.076, 9.803], [5.976, 9.235, 9.111], [4.426, 3.42, 19.514], [5.934, 4.643, 5.861], [2.359, 10.478, 5.798], [3.961, 5.355, 7.632], [3.424, 9.337, 5.376], [2.252, 0.192, 7.43], [2.692, 1.472, 5.203], [4.458, 0.77, 8.638], [8.807, 7.499, 6.522], [10.143, 7.243, 7.386], [4.354, 6.725, 5.449], [10.452, 7.78, 9.858], [9.592, 5.284, 9.17], [8.486, 2.826, 9.819], [9.003, 0.622, 8.106], [7.481, 0.161, 7.676], [9.86, 8.541, 12.293], [4.279, 4.819, 23.21], [5.429, 3.068, 23.634], [5.98, 3.018, 18.318], [3.083, 8.22, 19.504], [0.61, 10.119, 18.104], [1.025, 2.053, 14.318], [10.679, 3.078, 23.638], [10.032, 1.374, 17.936], [1.769, 6.742, 15.135], [9.66, 3.177, 19.673], [2.987, 3.076, 23.585], [7.284, 4.48, 17.723], [5.75, 4.82, 21.82], [1.862, 2.949, 19.966], [1.444, 3.874, 13.3], [5.749, 8.321, 21.818], [10.676, 10.077, 23.633], [3.513, 1.624, 16.292], [8.234, 10.076, 23.584], [8.276, 8.325, 21.626], [5.75, 1.323, 21.815], [10.156, 8.972, 16.564], [2.984, 10.073, 23.581], [7.158, 10.08, 19.99], [6.198, 8.052, 15.047], [3.028, 1.328, 21.626], [9.721, 2.828, 14.873], [3.027, 8.327, 21.621], [2.183, 0.522, 15.253], [5.426, 10.072, 23.631], [5.424, 6.57, 23.633], [9.486, 6.696, 18.983], [8.578, 1.302, 19.476], [1.615, 10.078, 22.108], [3.22, 1.259, 19.576], [8.278, 4.824, 21.629], [10.675, 6.574, 23.634], [9.902, 4.453, 17.467], [8.233, 6.578, 23.584], [7.163, 3.064, 19.986], [6.868, 3.072, 22.108], [0.666, 3.084, 18.284], [1.618, 3.078, 22.11], [6.175, 0.121, 14.053], [6.983, 2.955, 14.996], [8.279, 1.327, 21.627], [2.279, 1.201, 12.562], [8.236, 3.075, 23.585], [3.189, 5.028, 19.524], [4.277, 8.321, 23.207], [9.527, 8.325, 23.212], [8.465, 4.899, 19.345], [6.864, 6.572, 22.109], [9.53, 4.824, 23.213], [2.983, 6.577, 23.577], [4.282, 1.322, 23.209], [9.617, 9.814, 19.369], [8.304, 8.266, 15.907], [6.866, 10.073, 22.108], [0.499, 8.327, 21.822], [4.606, 1.402, 18.082], [2.07, 1.329, 17.852], [4.003, 9.213, 13.92], [1.821, 6.598, 20.017], [9.531, 1.327, 23.213], [8.254, 8.196, 19.529], [0.5, 1.33, 21.822], [3.028, 4.822, 21.624], [1.613, 6.576, 22.105], [7.182, 6.51, 20.004], [1.759, 10.224, 19.928], [0.499, 4.826, 21.82], [5.028, 4.919, 14.538], [10.414, 0.494, 13.88], [5.897, 10.134, 18.182], [4.192, 6.662, 19.005], [2.182, 3.114, 15.722], [1.372, 9.042, 14.333], [4.273, 9.869, 19.527], [5.921, 6.63, 13.269], [8.29, 1.273, 14.017], [0.677, 6.557, 17.266], [4.355, 0.578, 12.855], [8.937, 6.48, 15.726], [8.508, 4.366, 15.793], [4.893, 3.306, 16.536], [2.81, 5.055, 14.497], [1.778, 7.793, 11.752], [2.024, 4.684, 17.963], [1.961, 8.562, 17.872], [7.415, 8.608, 17.678], [7.218, 1.382, 17.994]]}, "run_times": ["melt and quench of 2 cells with the learned potential PET-MAD, 64 runs (164 atoms): 2,063 to 4,478 s each on 4 vCPUs (AMD EPYC, Intel Xeon).", "r²SCAN relaxation, 128 runs (164 atoms): 134 to 1,118 s each on 16 vCPUs (AMD EPYC, Intel Xeon).", "HSE06 single point, 4 runs (164 atoms): 460 to 933 s each on 16 vCPUs (AMD EPYC, Intel Xeon)."]}